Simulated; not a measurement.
{"series": "Loss of F from GeF2Z2 as a radical, in the gas", "what_changes": "the ligand Z, which stays", "about": "These values are gathered from the members' own records, and the series may have further members that aren't given here. A pair of members is compared in the methods that have both. The methods disagree on it if two put it in opposite orders, each by more than any stated margin, and it's otherwise too close to tell if one is within that margin. Signs are counted likewise. A percentage is null where the mean size is within the margin. Agreement between methods doesn't show that they're right.", "quantities": [{"quantity": "the reaction's enthalpy at 298 K, in kJ/mol", "methods_and_checks": ["Single points, in Gaussian bases, on PBE0-D3(BJ) structures, with shared vibrational and spin–orbit terms. CCSD(T) is in a triple-zeta basis, with MP2's correction to quadruple zeta. A member may never have been made. The check that follows covers only the members that are marked as within it. On 36 measured main-group bond enthalpies (nearly all to H, halogens or alkyls, and none of them to Ga or In), ωB97M-V is off by a mean of 10 kJ/mol (3.1%), and passes the marks that were set beforehand."], "members": [{"member": "GeH2F2 (Z = H)", "note": "It's within the check.", "ωB97M-V": 534.5, "PBE0-D3(BJ)": 523.4, "r²SCAN-D4": 531.2, "ωB97M(2)": 541.0, "CCSD(T)": 542.1}, {"member": "GeMe2F2 (Z = Me)", "note": "It's within the check.", "ωB97M-V": 554.5, "PBE0-D3(BJ)": 541.8, "r²SCAN-D4": 550.1, "ωB97M(2)": 559.8, "CCSD(T)": 561.2}, {"member": "GeF2Cl2 (Z = Cl)", "note": "It's within the check.", "ωB97M-V": 500.1, "PBE0-D3(BJ)": 487.0, "r²SCAN-D4": 494.8, "ωB97M(2)": 509.4, "CCSD(T)": 513.0}, {"member": "GeF2(OH)2 (Z = OH, hydroxo)", "note": "It's within the check.", "ωB97M-V": 522.4, "PBE0-D3(BJ)": 510.9, "r²SCAN-D4": 515.8, "ωB97M(2)": 529.7, "CCSD(T)": 537.3}], "agreement": {"margin": 4.0, "all methods": {"on_each_member's_sign": {"agree": 4, "disagree": 0}, "on_each_pair's_order": {"agree": 6, "disagree": 0}}, "PBE0-D3(BJ) against ωB97M-V": {"on_each_member's_sign": {"agree": 4, "disagree": 0}, "on_each_pair's_order": {"agree": 6, "disagree": 0}, "mean_difference": -12.1, "mean_absolute_difference_as_percent_of_the_mean_size": 2.3, "mean_absolute_difference_in_changes_between_members_as_percent_of_their_mean_size": 4.1}, "r²SCAN-D4 against ωB97M-V": {"on_each_member's_sign": {"agree": 4, "disagree": 0}, "on_each_pair's_order": {"agree": 6, "disagree": 0}, "mean_difference": -4.9, "mean_absolute_difference_as_percent_of_the_mean_size": 0.9, "mean_absolute_difference_in_changes_between_members_as_percent_of_their_mean_size": 6.2}, "ωB97M(2) against ωB97M-V": {"on_each_member's_sign": {"agree": 4, "disagree": 0}, "on_each_pair's_order": {"agree": 6, "disagree": 0}, "mean_difference": 7.1, "mean_absolute_difference_as_percent_of_the_mean_size": 1.3, "mean_absolute_difference_in_changes_between_members_as_percent_of_their_mean_size": 7.3}, "CCSD(T) against ωB97M-V": {"on_each_member's_sign": {"agree": 4, "disagree": 0}, "on_each_pair's_order": {"agree": 6, "disagree": 0}, "mean_difference": 10.5, "mean_absolute_difference_as_percent_of_the_mean_size": 2.0, "mean_absolute_difference_in_changes_between_members_as_percent_of_their_mean_size": 17.1}}}, {"quantity": "the length of the bond that breaks, in Å", "methods_and_checks": ["Relaxed in PBE0-D3(BJ), in the DFT code. On 33 measured gas-phase bond lengths, PBE0-D3(BJ) is off by a mean of 0.009 Å (0.5%), and passes the marks that were set beforehand."], "members": [{"member": "GeH2F2 (Z = H)", "PBE0-D3(BJ)": 1.72}, {"member": "GeMe2F2 (Z = Me)", "PBE0-D3(BJ)": 1.733}, {"member": "GeF2Cl2 (Z = Cl)", "PBE0-D3(BJ)": 1.7}, {"member": "GeF2(OH)2 (Z = OH, hydroxo)", "PBE0-D3(BJ)": 1.711}]}]}